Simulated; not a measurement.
{"formula": "SrLa2Co3O9", "space_group": "P1", "property": "Bader charges", "method": {"name": "r²SCAN+U (U = 2.3 eV on Co), with Bader's analysis of the density", "program": "our DFT code", "known_error": "In our tests on over 100 crystals, our DFT code's and VASP's mean charges of an element differed by 0.01 e in the median, and by about 0.3 e at most, in perchlorates, where our DFT code's match a calculation with all the electrons."}, "notes": ["Sites are numbered by element in the order of the structure's list, and are given only where an element's atoms differ by 0.05 e or more.", "A Bader charge is not an oxidation state: in a salt it's usually smaller, and in an alloy it also counts how the atoms share the space.", "Our own script averages the atoms' charges, and gives any maximum of the density on a bond between two like atoms of a non-metal or metalloid to those atoms.", "The remaining notes are on the crystal's structure and ground state.", "In our tests on oxides, the gap in r²SCAN with a U missed measured ones by 0.5 eV on average, and was about as often too wide as too narrow.", "r²SCAN+U can choose the wrong magnetic order, or give one to a crystal that really has none."], "caution": "The crystal's structure or ground state is in some doubt; see the notes after the results.", "structure": {"cell": {"a": 5.442, "b": 8.592, "c": 8.584, "alpha": 66.41, "beta": 71.47, "gamma": 71.78}, "sites": [["Sr", "1a", 0, 0, 0], ["Sr", "1a", 0.499, 0.5031, 0.4962], ["La", "1a", 0.1728, 0.1593, 0.4989], ["La", "1a", 0.3354, 0.3347, 0.9963], ["La", "1a", 0.6581, 0.6698, 0.9981], ["La", "1a", 0.8281, 0.8293, 0.5033], ["Co", "1a", 0.0787, 0.584, 0.2485], ["Co", "1a", 0.2425, 0.7485, 0.7504], ["Co", "1a", 0.4155, 0.9178, 0.2487], ["Co", "1a", 0.5848, 0.0845, 0.7483], ["Co", "1a", 0.7503, 0.2481, 0.2487], ["Co", "1a", 0.9192, 0.4155, 0.7464], ["O", "1a", 0.0046, 0.5087, 0.4869], ["O", "1a", 0.0773, 0.5732, 0.7674], ["O", "1a", 0.1123, 0.1085, 0.2385], ["O", "1a", 0.1836, 0.6607, 1.0022], ["O", "1a", 0.2429, 0.7655, 0.2404], ["O", "1a", 0.2945, 0.8394, 0.497], ["O", "1a", 0.2738, 0.2511, 0.7474], ["O", "1a", 0.4015, 0.9247, 0.7292], ["O", "1a", 0.4026, 0.3905, 0.2576], ["O", "1a", 0.5067, 0.0034, 0.0073], ["O", "1a", 0.5797, 0.596, 0.7451], ["O", "1a", 0.6092, 0.0609, 0.2736], ["O", "1a", 0.7027, 0.1634, 0.4893], ["O", "1a", 0.7318, 0.7505, 0.2485], ["O", "1a", 0.7959, 0.3279, 0.0106], ["O", "1a", 0.7784, 0.2486, 0.7419], ["O", "1a", 0.8962, 0.8996, 0.7589], ["O", "1a", 0.8884, 0.4286, 0.2299]], "relaxed_in": "r²SCAN+U (U = 2.3 eV on Co)", "starting_structure": "a calculated one from the Alexandria database"}, "values": {"mean_charges_e": {"Sr": 1.63, "La": 2.17, "Co": 1.67, "O": -1.22}, "charges_of_unlike_sites_e": {"Co1": 1.74, "Co2": 1.53, "Co3": 1.66, "Co4": 1.73, "Co5": 1.65, "Co6": 1.72, "O1": -1.23, "O2": -1.25, "O3": -1.2, "O4": -1.23, "O5": -1.19, "O6": -1.23, "O7": -1.25, "O8": -1.26, "O9": -1.21, "O10": -1.2, "O11": -1.27, "O12": -1.19, "O13": -1.2, "O14": -1.19, "O15": -1.21, "O16": -1.24, "O17": -1.25, "O18": -1.19}, "mean_basin_volumes_Å3": {"Sr": 15.2, "La": 17.0, "Co": 6.9, "O": 11.2}}, "ground_state": {"method": "r²SCAN+U", "program": "our DFT code", "energy_above_hull_meV_per_atom": 20, "magnetic_order": "ferrimagnetic", "kind_of_order_is_decided_in_this_method": false}, "notes_on_the_results": {"notes": ["The remaining notes are on the crystal's structure and ground state.", "Another structure of this formula, one from the Materials Project in space group P-1, lies 8 meV per atom below the crystal.", "The magnetic order is undecided, since the lowest states are too close to rank with confidence.", "In rougher runs, whose k-points may differ, another magnetic order lies only 1.0 meV per magnetic atom above the one that is given, and has a gap in r²SCAN+U that is about 0.4 eV wider."]}, "run_times": {"this_property": ["Our DFT code, r²SCAN+U single point with Bader charges (30 atoms, 120 k-points, spin-polarised): 3.0 min on 16 vCPUs (AMD EPYC)."]}}